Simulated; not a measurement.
{"defect": "interstitial H", "place": "1.1 Å into the InP from interface 1, the (001) interface of In₀.₅Ga₀.₅As under InP", "stack": "In₀.₅Ga₀.₅As on InP(001)", "series": ["interstitial H in a stack of In₀.₅Ga₀.₅As on InP(001), by its depth at interface 1, the (001) interface of In₀.₅Ga₀.₅As under InP"], "model": "The clean cell has 192 atoms and is 11.8 × 11.8 Å in the plane. It repeats 19 Å of In₀.₅Ga₀.₅As and 16 Å of InP, with no vacuum. The cell is a coherent (001) superlattice of 19 Å of In₀.₅Ga₀.₅As and 16 Å of InP, with InP's r²SCAN lattice constant in the plane (a = 5.907 Å). The In₀.₅Ga₀.₅As is stretched by 0.3%. An alloy is ordered, so that each site's four neighbours have their sublattice's mean composition, and its band edges differ somewhat from a random one's. Both interfaces have In–As bonds. It was built from the ideal lattices, and r²SCAN relaxed its atoms and its period.", "method": "Plane-wave PAW DFT in our DFT code, with waves that fade out about a cutoff of 510 eV and end at 561, the one k-point (¼, ¼, ¼) and 0.01 eV of Gaussian smearing. The meta-GGA r²SCAN and the screened hybrid HSE06 each relaxed all the atoms, at a fixed lattice. The learned potential PET-MAD, which knows no charge, relaxed 74 starts near this site and proposed 32 forms. Rough neutral single points, and then the relaxed states' orbitals, suggested which charges could be stable with the Fermi level between about -0.5 and 1.2 eV on HSE06's scale below. No charge past ±4 was tried, nor past ±2 in a cell that differs from the clean one only by an O atom or an added H. r²SCAN relaxed the likeliest forms, and some that were built by rule, with the charge +1, 0 or −1. In each charge that it held, it also relaxed any new form among the lowest two that another learned potential found from those forms and 32 or more distortions. That search had two rounds, whose starts and forms are counted together, repeats included. The second had more and other distortions, and handed up to twice as many forms to r²SCAN. HSE06 relaxed the lowest of them and further starts, with the charge +1, 0 or −1. Each charge's lowest state was then solved again, in every functional, with a free spin and a search for lower electronic states. A charge counts only if it stays at the defect. Its periodic images are removed by this study's own solution of Komsa and Pasquarello's model, with a Gaussian charge and a fitted dipole between layers of calculated permittivity, lined up at the far atoms. As a check, HSE06 relaxed each state again in a cell of twice the area, without that search. A layer's band edges are calculated apart, in the same functional on a k-mesh, and lined up by the potential at its inner atoms. They are the bulk material's, and lack a thin layer's confinement, though a monolayer's are those of the lone sheet. A crystal's have r²SCAN's shift from spin–orbit coupling, which nothing else has, and a glass's lie in the tails of its bands. No energy has vibrations or temperature.", "known_errors": "Against 10 measured levels of dangling bonds at Si and SiC under SiO₂, HSE06 was 0.58 eV off on average (28% of the gap). That failed our check, as it did no better between like cases than predicting no change. On Si its +1/0 levels were on average 0.31 eV too low (28%), and its 0/−1 levels 0.13 eV too high (12%). On SiC those of a C adatom over a second-layer C, which may not be the measured centre, were 2.01 eV too high (62%). Against 46 measured levels of main-group defects in bulk crystals, placed in the middle of such stacks' channels, HSE06 gave a value for 43, and was 0.13 eV off on average (7% of the gap). That missed our marks, but beat predicting no change between like cases. Against 24 measured levels of transition metals placed likewise, HSE06 was 0.18 eV off on average (13% of the gap). That passed our check. Against 7 measured valence offsets of heterojunctions, HSE06 was 0.12 eV off on average (23% of their size). That missed our marks, but beat predicting no change between like cases. HSE06's isotropic hyperfine couplings were a median of 22% from 9 measured ones. That missed our marks, but beat predicting no change between like cases. This stack's HSE06 barrier for holes from In₀.₅Ga₀.₅As into InP, as a mean over its interfaces, is 0.11 eV (33%) over the median of 3 laboratories' measurements. A 4×4 k-mesh moved r²SCAN's formation energies of seven defects by up to 0.03 eV (about 1%) in a stack on Si that is 12 Å wide, and a Si vacancy's by 0.18 eV (about 5%) in one of 11 Å. The search for forms had one round unless the method says two, and it can miss a lower one, above all in a glass. After one round, a harder search put some charge over 0.1 eV lower in r²SCAN in 18 of 70 random defects, by 0.55 eV on average (19% of those formation energies) and up to 1.3. After two, a third round did so in 8 of 50 others, by 0.47 eV on average (23% of those formation energies) and up to 1.0. A state with fewer than two unpaired electrons had our DFT code's light search for lower electronic states, and its standard one lowered none of 180 such states. In 139 defects, VASP's r²SCAN levels on the same structures differed by 0.02 eV on average (0.8% of the first layer's HSE06 gap).", "notes": ["In charge +1 it lies 2.8 Å into the InP from interface 1, the (001) interface of In₀.₅Ga₀.₅As under InP.", "At a level outside the gap of In₀.₅Ga₀.₅As, one of the two charges would in time give its carrier to those bands. It stays at the defect here, since this thin cell's gap is wider or its own atoms hold it."], "conventions": "Edges, levels and orbitals count from each functional's own valence edge of In₀.₅Ga₀.₅As, where that layer comes nearest to the defect. A formation energy has the Fermi level there, and exchanges atoms with H₂ molecules. Atoms keep their numbers in the clean stack. The near atoms' places count from the defect's centre, with z across the layers. Each is at its periodic image nearest that, so a bond may cross the cell's edge. An IAO charge is an atom's charge in our DFT code's intrinsic atomic orbitals. A distortion includes any shift of whole layers against each other, which so small a cell can exaggerate.", "band_edges_eV": {"HSE06": {"In₀.₅Ga₀.₅As": {"valence": 0.0, "conduction": 0.51}, "InP": {"valence": -0.46, "conduction": 0.86}}, "HISS": {"In₀.₅Ga₀.₅As": {"valence": 0.0, "conduction": 0.83}, "InP": {"valence": -0.5, "conduction": 1.2}}, "TASK": {"In₀.₅Ga₀.₅As": {"valence": 0.0, "conduction": 0.82}, "InP": {"valence": -0.47, "conduction": 1.32}}, "r²SCAN": {"In₀.₅Ga₀.₅As": {"valence": 0.0, "conduction": 0.19}, "InP": {"valence": -0.42, "conduction": 0.58}}, "G₀W₀ from HSE06, in the bulk crystal, on HSE06's scale, with no like correction to the defect's levels": {"known_error": "G₀W₀'s edges aren't shown to be better than the hybrids'. It has no vertex terms or vibrations, its gap of Si is 1.41 eV, or 26% over the 1.12 measured at room temperature, and a start from r²SCAN made seven crystals' gaps 6 to 15% narrower.", "In₀.₅Ga₀.₅As": {"valence": -0.54, "conduction": 0.13}, "InP": {"valence": -1.03, "conduction": 0.44}}}, "lowest held charges as the Fermi level rises through the gap of In₀.₅Ga₀.₅As": {"HSE06": ["+1"], "HISS": ["+1"], "TASK": ["+1", "−1"], "r²SCAN": ["+1"]}, "charge_transition_levels": [{"charges": "+1/0", "eV": {"HSE06": 1.1, "HISS": 1.33, "TASK": 1.05, "r²SCAN": 0.84}, "against In₀.₅Ga₀.₅As": {"over the conduction edge": ["HSE06", "HISS", "TASK", "r²SCAN"]}, "in_HSE06": {"both_charges_can_be_the_lowest": false, "mass_weighted_distortion_angstrom_root_u": 8.7, "from the edges of In₀.₅Ga₀.₅As, eV": {"over_valence": 1.1, "under_conduction": -0.59}, "from the edges of InP, eV": {"over_valence": 1.57, "under_conduction": -0.24}, "at the fixed atoms of charge 0": {"vertical_level_eV": 0.38, "relaxation_energy_eV": 0.72}, "eV in a cell of twice the area": 1.11}}, {"charges": "+1/−1", "eV": {"HSE06": 0.8, "HISS": 1.01, "TASK": 0.71, "r²SCAN": 0.56}, "against In₀.₅Ga₀.₅As": {"over the conduction edge": ["HSE06", "HISS", "r²SCAN"], "in the gap": ["TASK"]}, "in_HSE06": {"both_charges_can_be_the_lowest": true, "mass_weighted_distortion_angstrom_root_u": 11.4, "note": "The two charges differ in their bonds, so the distortion and any relaxation energy include that rebonding, which may have a barrier.", "from the edges of In₀.₅Ga₀.₅As, eV": {"over_valence": 0.8, "under_conduction": -0.29}, "from the edges of InP, eV": {"over_valence": 1.27, "under_conduction": 0.05}, "eV in a cell of twice the area": 0.79}}, {"charges": "0/−1", "eV": {"HSE06": 0.51, "HISS": 0.68, "TASK": 0.37, "r²SCAN": 0.28}, "against In₀.₅Ga₀.₅As": {"in the gap": ["HSE06", "HISS", "TASK"], "over the conduction edge": ["r²SCAN"]}, "in_HSE06": {"both_charges_can_be_the_lowest": false, "mass_weighted_distortion_angstrom_root_u": 9.2, "note": "The two charges differ in their bonds, so the distortion and any relaxation energy include that rebonding, which may have a barrier.", "from the edges of In₀.₅Ga₀.₅As, eV": {"over_valence": 0.51, "under_conduction": 0.01}, "from the edges of InP, eV": {"over_valence": 0.97, "under_conduction": 0.35}, "at the fixed atoms of charge 0": {"vertical_level_eV": 1.38, "relaxation_energy_eV": 0.87}, "eV in a cell of twice the area": 0.48}}], "U = E(q+1) + E(q−1) − 2E(q), in eV, by q": {"0": {"HSE06": -0.59, "HISS": -0.66, "TASK": -0.68, "r²SCAN": -0.56}}, "charge_states": [{"charge": "+1", "formation_energy_eV": {"HSE06": 0.55, "HISS": 0.39, "r²SCAN": 0.76}, "in_HSE06": {"net_spin_moment_mu_B": 0, "atoms": [{"atom": "H193", "bonds_angstrom": {"P114": 1.419}, "iao_charge": -0.04}, {"atom": "P114", "bonds_angstrom": {"H193": 1.419, "In122": 2.571, "In106": 2.576, "In110": 2.583}, "bond_angles_degrees": [98.7, 100.9, 104.7, 115.6, 115.9, 117.0], "iao_charge": -0.12, "iao_charge_in_the_clean_stack": -0.32}, {"atom": "In126", "bonds_angstrom": {"P129": 2.492, "P134": 2.495, "P117": 2.499}, "bond_angles_degrees": [118.7, 118.8, 118.9], "iao_charge": 0.43, "iao_charge_in_the_clean_stack": 0.32}], "new_bonds_angstrom": {"P114–H193": 1.42}, "broken_bonds_angstrom": {"P114–In126": 3.61}, "largest_move_of_a_host_atom_angstrom": {"within 5 Å": 0.64, "beyond": 0.1}, "included_correction_for_periodic_images_eV": 0.03, "near_atoms_angstrom": {"P114": [0.98, -0.96, 0.93], "P120": [-1.77, 1.74, 1.17], "In122": [-0.34, 0.33, 2.72], "In110": [2.72, 0.37, -0.43], "In106": [-0.36, -2.73, -0.37], "As104": [-1.86, -1.28, -1.93], "As98": [1.24, 1.89, -1.94], "H193": [1.87, -1.79, 1.67], "In105": [-0.29, 3.23, -0.29], "In112": [-3.24, 0.28, -0.34], "In90": [-0.28, 0.28, -3.34], "P130": [1.22, 1.75, 4.14], "P118": [4.17, 1.72, 1.18], "P136": [-1.75, -1.23, 4.14], "As97": [1.27, -4.07, -1.89], "P119": [-1.75, -4.19, 1.18], "In126": [3.04, -3.06, 3.02], "P134": [4.21, -1.19, 4.19], "P129": [1.18, -4.22, 4.2], "P117": [4.21, -4.24, 1.16]}}, "change of HSE06's formation energy in a cell of twice the area, eV": 0.02, "higher_forms_without_the_electronic_search": {"HSE06": [{"eV_higher": 0.03, "net_spin_moment_mu_B": 0, "new_bonds_angstrom": {"P114–H193": 1.42}, "broken_bonds_angstrom": {"In106–P114": 3.6}}], "r²SCAN": [{"eV_higher": 0.04, "net_spin_moment_mu_B": 0, "new_bonds_angstrom": {"In106–H193": 2.15, "P114–H193": 1.42}, "broken_bonds_angstrom": {"In106–P114": 3.57}}, {"eV_higher": 0.14, "net_spin_moment_mu_B": 0, "new_bonds_angstrom": {"As97–H193": 1.52, "In106–H193": 2.08}, "broken_bonds_angstrom": {"As97–In106": 3.49}}, {"eV_higher": 0.24, "net_spin_moment_mu_B": 0, "new_bonds_angstrom": {"P114–H193": 1.42}, "broken_bonds_angstrom": {"P114–In126": 3.31}}, {"eV_higher": 0.28, "net_spin_moment_mu_B": 0, "new_bonds_angstrom": {"P114–H193": 1.42}, "broken_bonds_angstrom": {"P114–In122": 3.14}}]}}, {"charge": "0", "formation_energy_eV": {"HSE06": 1.66, "HISS": 1.72, "r²SCAN": 1.6}, "in_HSE06": {"net_spin_moment_mu_B": 1, "atoms": [{"atom": "H193", "bonds_angstrom": {"P114": 1.449}, "iao_charge": -0.01}, {"atom": "In126", "bonds_angstrom": {"P129": 2.584, "P134": 2.585, "P117": 2.585}, "bond_angles_degrees": [107.1, 108.1, 108.3], "iao_charge": 0.17, "iao_charge_in_the_clean_stack": 0.32}, {"atom": "P114", "bonds_angstrom": {"H193": 1.449, "In106": 2.559, "In122": 2.562, "In110": 2.567}, "bond_angles_degrees": [83.9, 84.8, 85.0, 118.6, 118.8, 119.9], "iao_charge": -0.19, "iao_charge_in_the_clean_stack": -0.32}], "new_bonds_angstrom": {"P114–H193": 1.45}, "broken_bonds_angstrom": {"P114–In126": 3.13}, "largest_move_of_a_host_atom_angstrom": {"within 5 Å": 0.62, "beyond": 0.05}, "hirshfeld_spins": {"In126": 0.36, "P114": 0.1, "P117": 0.07, "P129": 0.07}, "hyperfine_couplings_MHz": [{"atom": "In126", "isotope": "In-115", "isotropic": 3750.5, "principal_values": [3637.0, 3638.6, 3975.9]}, {"atom": "P114", "isotope": "P-31", "isotropic": 350.1, "principal_values": [322.3, 364.0, 364.2]}, {"atom": "P117", "isotope": "P-31", "isotropic": 174.8, "principal_values": [151.1, 153.7, 219.7]}, {"atom": "P134", "isotope": "P-31", "isotropic": 163.3, "principal_values": [141.6, 144.5, 203.7]}], "localised_orbitals": [{"eV": 0.42, "spin": "up", "filling": 1.0, "share_on_the_near_atoms": 0.56, "largest_shares": {"In126": 0.32, "P114": 0.09, "P117": 0.08, "P134": 0.07}}], "included_correction_for_periodic_images_eV": 0.0, "near_atoms_angstrom": {"H193": [0.0, 0.0, 0.0], "P114": [0.85, -0.84, 0.82], "P120": [-1.78, 1.76, 1.2], "In122": [-0.34, 0.34, 2.76], "In106": [-0.34, -2.79, -0.34], "In110": [2.78, 0.33, -0.39], "As98": [1.29, 1.87, -1.91], "As104": [-1.84, -1.33, -1.91], "In105": [-0.26, 3.21, -0.26], "In112": [-3.21, 0.25, -0.31], "In90": [-0.27, 0.26, -3.29], "In126": [2.66, -2.67, 2.61], "P130": [1.23, 1.75, 4.16], "P136": [-1.76, -1.24, 4.16], "P118": [4.19, 1.72, 1.2], "As97": [1.29, -4.1, -1.88], "P119": [-1.75, -4.22, 1.2], "P134": [4.16, -1.23, 4.14], "P129": [1.22, -4.17, 4.15], "P117": [4.17, -4.2, 1.18]}}, "change of HSE06's formation energy in a cell of twice the area, eV": 0.03, "higher_forms_without_the_electronic_search": {"HSE06": [{"eV_higher": 0.16, "net_spin_moment_mu_B": 1, "new_bonds_angstrom": {"P114–H193": 1.49, "In126–H193": 2.01}, "broken_bonds_angstrom": {"P114–In126": 3.51}}], "r²SCAN": [{"eV_higher": 0.11, "net_spin_moment_mu_B": 1, "new_bonds_angstrom": {"P114–H193": 1.46}, "broken_bonds_angstrom": {"P114–In122": 2.96}}, {"eV_higher": 0.15, "net_spin_moment_mu_B": 1, "new_bonds_angstrom": {"P114–H193": 1.5, "In126–H193": 2.0}, "broken_bonds_angstrom": {"P114–In126": 3.5}}, {"eV_higher": 0.26, "net_spin_moment_mu_B": 1, "new_bonds_angstrom": {"P114–H193": 1.42}, "broken_bonds_angstrom": {"In110–P114": 3.94}}, {"eV_higher": 0.31, "net_spin_moment_mu_B": 1, "new_bonds_angstrom": {"In106–H193": 2.0, "P114–H193": 1.49}, "broken_bonds_angstrom": {"In106–P114": 3.49}}, {"eV_higher": 0.48, "net_spin_moment_mu_B": 1, "new_bonds_angstrom": {"Ga94–H193": 1.86}}]}}, {"charge": "−1", "formation_energy_eV": {"HSE06": 2.16, "HISS": 2.4, "r²SCAN": 1.88}, "in_HSE06": {"net_spin_moment_mu_B": 0, "atoms": [{"atom": "H193", "bonds_angstrom": {"In108": 2.097, "In110": 2.108}, "bond_angles_degrees": [118.0], "iao_charge": -0.26}], "new_bonds_angstrom": {"In108–H193": 2.1, "In110–H193": 2.11}, "largest_move_of_a_host_atom_angstrom": {"within 5 Å": 0.34, "beyond": 0.08}, "included_correction_for_periodic_images_eV": 0.03, "near_atoms_angstrom": {"P114": [1.12, -1.21, 1.21], "In122": [-0.3, 0.28, 2.68], "P120": [-1.74, 1.74, 1.18], "In106": [-0.3, -2.7, -0.29], "As98": [1.38, 1.75, -1.77], "In110": [2.88, 0.05, -0.13], "As104": [-1.81, -1.3, -1.9], "In105": [-0.23, 3.19, -0.3], "In112": [-3.2, 0.27, -0.33], "In90": [-0.22, 0.3, -3.25], "H193": [4.15, -1.22, 0.97], "In126": [2.71, -2.65, 2.59], "P130": [1.21, 1.75, 4.13], "As97": [1.27, -4.06, -1.89], "P136": [-1.75, -1.22, 4.16], "P119": [-1.74, -4.2, 1.18], "P118": [4.18, 1.8, 1.21], "In108": [5.43, -2.5, -0.09]}}, "change of HSE06's formation energy in a cell of twice the area, eV": 0.0, "higher_forms_without_the_electronic_search": {"r²SCAN": [{"eV_higher": 0.17, "net_spin_moment_mu_B": 0, "new_bonds_angstrom": {"In90–H193": 2.05, "In110–H193": 2.04}}, {"eV_higher": 0.53, "net_spin_moment_mu_B": 0, "new_bonds_angstrom": {"P114–H193": 1.47}, "broken_bonds_angstrom": {"P114–In126": 3.02}}]}}], "agreement_of_the_functionals": {"formation_energies_of_one_sign": "3 of 3"}, "levels_in_a_second_code_eV": {"about": "Single points in VASP 6.6.1, at 600 eV in r²SCAN and 450 eV in HSE06, on the same structures, in the lowest of the spins tried and with no test of where the charge lies, with the same correction, and lined up with our DFT code's band edges by the middle of the clean cell's gap.", "r²SCAN": {"+1/0": 0.84, "+1/−1": 0.57, "0/−1": 0.29}}, "run_times": ["r²SCAN relaxation in our DFT code, 13 runs (192 to 193 atoms): 85 to 686 s each on 16 vCPUs (AMD EPYC, Intel Xeon).", "search of the defect's forms with the learned potential PET-MAD, 2 runs (193 atoms): 163 to 196 s each on 16 vCPUs (Intel Xeon).", "r²SCAN single point with a search for lower states in our DFT code, 4 runs (192 to 193 atoms): 127 to 279 s each on 32 vCPUs (AMD EPYC, Intel Xeon).", "r²SCAN rough single points on the proposed forms in our DFT code, 5 runs (193 atoms): 169 to 309 s each on 16 vCPUs (AMD EPYC).", "r²SCAN relaxation in our DFT code, 7 runs (193 atoms): 194 to 574 s each on 32 vCPUs (AMD EPYC).", "relaxations with a learned potential, and not DFT, 6 runs (193 atoms): 6 to 10 s each on one shared H100.", "HSE06 relaxation in our DFT code, 6 runs (192 to 193 atoms): 290 to 1,297 s each on 32 vCPUs (AMD EPYC, Intel Xeon).", "HSE06 single point with a search for lower states in our DFT code (192 atoms): 58 s on one H200.", "HSE06 single point with a search for lower states in our DFT code, 5 runs (193 atoms): 59 to 65 s each on one H100.", "HISS single point with a search for lower states in our DFT code, 4 runs (192 to 193 atoms): 76 to 92 s each on one H100.", "TASK single point with a search for lower states in our DFT code, 4 runs (192 to 193 atoms): 143 to 255 s each on 32 vCPUs (AMD EPYC).", "HSE06 relaxation in our DFT code, 4 runs (384 to 385 atoms): 62 to 133 s each on one H100."]}